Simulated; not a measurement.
{"formula": "K2UBr6", "space_group": "P-31m", "property": "refractive index and optical absorption", "method": {"name": "r²SCAN+rVV10 by independent particles, moved to HSE06's gap, without excitons, local fields, phonons or spin–orbit coupling", "program": "dft", "known_error": "In our test on PbTe, whose gap spin–orbit coupling nearly closes, this method falsely made it a solar cell of 28% efficiency."}, "notes": ["Spin–orbit coupling, which is left out, splits a partly filled f shell, and may change the gap and this spectrum markedly.", "The onsets share the error of HSE06's gap. We have no test on such magnets, and in our tests on four magnetic dioxides of actinides HSE06 missed the measured gap by 0.3 eV on average.", "The remaining notes are on the crystal's structure and ground state.", "A partly filled 5f shell has several states in r²SCAN, and a calculation can end in one that is up to 0.1 eV per atom above the lowest, with another gap and another ranking of the magnetic orders.", "The ground state's moments on uranium are the spins alone, without the orbital moments that spin–orbit coupling brings. The real moments on uranium, and their order, may be quite different, or they may vanish.", "r²SCAN puts the filled 5f levels of uranium too high and the empty ones too low, so the real gap may be much wider than r²SCAN's, as it was by 1.5 to 2 eV in our tests of three dioxides.", "The ground state's two gaps alone don't show whether spin–orbit coupling has inverted the bands.", "With spin–orbit coupling a gap in r²SCAN+rVV10 is usually too narrow, unless the bands are inverted, so it needn't be nearer the real one than the gap without.", "r²SCAN+rVV10 can choose the wrong magnetic order, or give one to a crystal that really has none."], "caution": "Some of these results are doubtful; see the notes after them.", "structure": {"cell": {"a": 7.924, "c": 6.39}, "sites": [["K", "2c", "1/3", "2/3", 0], ["U", "1a", 0, 0, 0], ["Br", "6k", 0.2883, 0, 0.2508]], "relaxed_in": "r²SCAN+rVV10", "starting_structure": "a calculated one, made by putting other elements into a structure from the Materials Project or the Crystallography Open Database and relaxing it with the learned potential PET-OMat"}, "values": {"refractive_index_at_long_wavelengths": 1.68, "electronic_permittivity": 2.81, "refractive_index_at_589_nm": 1.7, "refractive_index_at_589_nm_by_polarisation": {"across c": 1.71, "along c": 1.69}, "birefringence_at_long_wavelengths": 0.016, "birefringence_at_589_nm": 0.017, "abbe_number": 34, "onset_of_direct_absorption_at_1_per_μm_eV": 4.72, "onset_above_band_gap_eV": 1.62, "onset_of_direct_absorption_at_10_per_μm_eV": 4.84, "direct_absorption_at_589_nm_per_μm": 0, "efficiency_of_an_ideal_solar_cell_0.5_μm_thick_by_direct_absorption_percent": 0.4}, "ground_state": {"method": "r²SCAN+rVV10", "program": "dft", "energy_above_hull_meV_per_atom": 49, "magnetic_order": "ferromagnetic", "kind_of_order_is_decided_in_this_method": false}, "notes_on_the_results": {"notes": ["Spin–orbit coupling takes much of r²SCAN+rVV10's gap, so this spectrum, which lacks it, may be far from the real one.", "Every transition is moved up by 2.07 eV, which makes the least direct gap 3.16 eV, as in HSE06. The band gap in HSE06 is 3.10 eV, and without phonons nothing is absorbed between the two.", "The transition across r²SCAN+rVV10's least direct gap, at M, is forbidden or nearly so: its Kane energy 2|p|²/m is under 0.01 eV. No transition at that point up to 3.0 eV higher has a mean Kane energy of 1 eV.", "Direct absorption that is under 1 per μm, but can still matter in a thick piece, begins at the least direct gap of 3.16 eV.", "The polarisations' onsets lie close together: their spread, from where one reaches 1 per μm to where all do, is 0.01 eV.", "Up to 10 eV, the mean ε₂, smoothed by 0.1 eV, has peaks of 1.6 at 5.7 eV, 1.5 at 6.9 eV and 4.1 at 8.0 eV.", "Sunlight (AM1.5G) offers 1.4 mA/cm² above the band gap of 3.10 eV, of which a film 500 nm thick on a mirror, with no reflection at its front, absorbs 0.1 by direct transitions. With only the radiative loss of a perfect absorber with that gap, a film's efficiency would be 0.4%. That is as uncertain as the absorption near the edge.", "The shift exceeds the gap that it corrects, so the strength of the absorption near the edge is uncertain. Where that absorption is strong, the index is uncertain too, even at long wavelengths. In a magnet one shift for all transitions is crude, and those within an ion's own shell, which colour many such crystals, are missing. Local fields would lower the index and the absorption most for light polarised perpendicular to its layers. In our tests on four layered semiconductors, that index less the one within the layers was 0.2 to 0.6 too high, so a large birefringence may be half the real one, and a small one many times too small or of the wrong sign. With uranium, spin–orbit coupling could lower the edge by anything from almost nothing to about 1.2 eV, and no value from this spectrum is corrected for that. If p, d or f levels of uranium form a band edge, spin–orbit coupling mixes them, which can brighten a weak or forbidden transition, though not one that parity forbids. r²SCAN+rVV10 misplaces the f levels of uranium, so the transitions from or to them are unreliable.", "The remaining notes are on the crystal's structure and ground state.", "The crystal lies 49 meV per atom above another structure of this formula, one from Alexandria in space group P2_1/c.", "The magnetic order is undecided, since the lowest states are too close to rank with confidence.", "The gap depends on the order: in r²SCAN+rVV10 and on the same k-points, another state, with opposed spins and no net moment, has a gap that is 0.06 eV wider."]}, "run_times": {"this_property": ["HSE06 single point with band energies, 2 runs (9 atoms, 24 k-points, bands at 1 k-point, spin-polarised): 87 s to 1.7 min each on 16 vCPUs (AMD EPYC).", "PBEsol+U single point, 2 runs (9 atoms, 12 k-points, spin-polarised): 8 to 9 s each on 4 vCPUs (AMD EPYC).", "PBEsol+U search for the lowest filling of the orbitals (9 atoms, 12 k-points, spin-polarised, light settings): 19 s on 4 vCPUs (AMD EPYC).", "r²SCAN+rVV10 single point with independent-particle optics, 2 runs (9 atoms, 192 k-points, spin-polarised): 45 s (1 k-point for the optics, 29 empty bands) and 3.8 min (71 empty bands, k·p interpolation between the k-points) on 16 vCPUs (AMD EPYC).", "Together these used 2.1 vCPU-hours."]}}